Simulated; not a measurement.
{"formula": "SrIn2P2", "space_group": "P6_3/mmc", "property": "self-trapping of a carrier as a small polaron", "of": {"carrier": "hole"}, "method": {"name": "r²SCAN+rVV10 supercell at one k-point, searched from several distortions in PBEsol, with the carrier's self-interaction avoided by taking its energy from an orbital of the distorted, neutral cell and its forces from a run with a twentieth of it", "program": "VASP 6.6.1, with our DFT code for the permittivities", "known_error": "In 34 cases in oxides and halides, of which only three were free holes, it agreed with measurement on whether a carrier traps itself."}, "notes": ["A starting distortion around a single atom was calculated for In and P, and for no other element."], "caution": "The crystal's structure or ground state is in some doubt; see the notes after the results.", "values": {"trapping_energy_eV": 0.0}, "structure": {"cell": {"a": 4.105, "c": 17.855}, "sites": [["Sr", "2a", 0, 0, 0], ["In", "4f", "1/3", "2/3", 0.1722], ["P", "4f", "1/3", "2/3", 0.6087]], "relaxed_in": "r²SCAN+rVV10", "starting_structure": "a measured one from the Crystallography Open Database"}, "ground_state": {"method": "r²SCAN+rVV10", "program": "our DFT code", "energy_above_hull_meV_per_atom": 0, "magnetic_order": "none"}, "notes_on_the_results": {"notes": ["The supercell has 70 atoms, and its images lie 10.9 Å apart. In that cell, at one mean-value k-point, away from Γ, VASP relaxed four starting distortions with PBEsol, in which none bound the hole, and then the likeliest of them with r²SCAN+rVV10. In r²SCAN+rVV10, at that k-point, the undistorted cell's highest filled orbital is 59% on P, 34% on In and 7% on Sr, counting only what lies within spheres about the atoms.", "No self-trapped hole was found. From the likeliest starting structure it spread too far to count as localised in both functionals, even when the forces that it exerts on the atoms were artificially increased. So the trapping energy is given as 0. A large polaron, wider than the cell, isn't ruled out.", "The remaining notes are on the crystal's structure and ground state.", "Learned potentials relaxed some other structures of this formula and put them higher, and DFT didn't calculate them, so one may still be lower.", "At its size, the gap in r²SCAN+rVV10 is typically 20 to 40% too narrow, by our tests, and can be under half the real one."]}, "run_times": {"this_property": ["Our DFT code, r²SCAN single point, 2 runs (10 atoms): 7 s (72 k-points) and 9 s (243 k-points) on 4 vCPUs (AMD EPYC).", "Our DFT code, r²SCAN single point with band energies, 2 runs (10 atoms, 128 k-points): 9 s (bands at 13 k-points) and 19 s (bands at 66 k-points) on 4 vCPUs (AMD EPYC).", "Our DFT code, r²SCAN DFPT Γ-point phonons, permittivity and Born charges with their ground state (10 atoms, 128 k-points, further k-points of its own for the field's response): 60 s on 16 vCPUs (AMD EPYC)."]}}